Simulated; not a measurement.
{"formula": "CrTaO4", "space_group": "P2/c", "property": "altermagnetism and spin splitting", "method": {"name": "r²SCAN+U (U = 1 eV on Cr)", "program": "dft", "known_error": "Its classing of a given order agreed with a second analysis for all 137 antiferromagnets in our tests, so it is as sure as the calculated order and structure."}, "notes": ["The values leave out spin–orbit coupling.", "The remaining notes are on the crystal's structure and ground state.", "In our tests on oxides, the gap in r²SCAN with a U missed measured ones by 0.5 eV on average, and was about as often too wide as too narrow.", "r²SCAN+U can choose the wrong magnetic order, or give one to a crystal that really has none."], "structure": {"cell": {"a": 4.585, "b": 5.579, "c": 5.015, "beta": 90.54}, "sites": [["Cr", "2e", 0, 0.149, 0.25], ["Ta", "2f", 0.5, 0.6739, 0.25], ["O", "4g", 0.2292, 0.1139, 0.9174], ["O", "4g", 0.2733, 0.3856, 0.4204]], "relaxed_in": "r²SCAN+U (U = 1 eV on Cr)", "starting_structure": "a calculated one from the Alexandria database"}, "values": {"is_altermagnet": false, "largest_spin_moment_within_a_sphere_μB": 2.44}, "ground_state": {"method": "r²SCAN+U", "program": "dft", "energy_above_hull_meV_per_atom": 0, "magnetic_order": "antiferromagnetic"}, "notes_on_the_results": {"notes": ["In the calculated order, spins are parallel out to 3.01 Å, and opposed in all of the Cr–Cr pairs at 4.58 Å and in none at 4.65 Å. The real crystal's pattern can be another.", "It isn't an altermagnet, since a translation takes one spin's atoms to the other's, which makes the two spins' bands the same at every k-point. None of the orders that were searched is one."]}}